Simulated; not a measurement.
{"series": "Ions by the loss of NH2 from Zn(NH2)X, in the gas", "what_changes": "the ligand X", "about": "These values are gathered from the members' own records, and the series may have further members that aren't given here. A pair of members is compared in the methods that have both. The methods disagree on it if two put it in opposite orders, each by more than any stated margin, and it's otherwise too close to tell if one is within that margin. Signs are counted likewise. A percentage is null where the mean size is within the margin. Agreement between methods doesn't show that they're right.", "quantities": [{"quantity": "the threshold at 0 K of dissociative attachment, with the electron on what is lost, in eV", "methods_and_checks": ["A threshold is the least energy that an electron has to bring for the parts at rest, with no barrier or resonance calculated, and a negative one means that the step gives out energy. Single points in PySCF, in a triple-zeta basis with diffuse functions (quadruple zeta for CCSD(T)), on ωB97X-D3(BJ) structures, with a shared spin–orbit shift and, unless the value is vertical, zero-point energy. A member may never have been made. Each ion has the lowest form that any start reached. Other isomers weren't searched for, and may lie lower. Thresholds of attachment aren't checked against measurements."], "members": [{"member": "e⁻ + ZnH(NH2) → ZnH + NH2⁻ (X = H)", "ωB97M-V": 2.96, "PBE0-D3(BJ)": 2.93, "r²SCAN-D4": 2.91, "B2GP-PLYP-D3(BJ)": 2.96, "CCSD(T)": 3.02}, {"member": "e⁻ + ZnEt(NH2) → ZnEt + NH2⁻ (X = Et)", "ωB97M-V": 2.92, "PBE0-D3(BJ)": 2.88, "r²SCAN-D4": 2.85, "B2GP-PLYP-D3(BJ)": 2.89, "CCSD(T)": 2.96}, {"member": "e⁻ + ZnF(NH2) → ZnF + NH2⁻ (X = F)", "ωB97M-V": 2.85, "PBE0-D3(BJ)": 2.85, "r²SCAN-D4": 2.82, "B2GP-PLYP-D3(BJ)": 2.83, "CCSD(T)": 2.9}, {"member": "e⁻ + ZnCl(NH2) → ZnCl + NH2⁻ (X = Cl)", "ωB97M-V": 2.84, "PBE0-D3(BJ)": 2.82, "r²SCAN-D4": 2.8, "B2GP-PLYP-D3(BJ)": 2.81, "CCSD(T)": 2.91}, {"member": "e⁻ + Zn(NH2)2 → Zn(NH2) + NH2⁻ (X = NH2, amido)", "ωB97M-V": 2.98, "PBE0-D3(BJ)": 2.95, "r²SCAN-D4": 2.91, "B2GP-PLYP-D3(BJ)": 2.95, "CCSD(T)": 3.06}], "agreement": {"margin": 0.05, "all methods": {"on_each_member's_sign": {"agree": 5, "disagree": 0}, "on_each_pair's_order": {"agree": 5, "disagree": 0, "too_close_to_tell": 5}}, "PBE0-D3(BJ) against ωB97M-V": {"on_each_member's_sign": {"agree": 5, "disagree": 0}, "on_each_pair's_order": {"agree": 6, "disagree": 0, "too_close_to_tell": 4}, "mean_difference": -0.024, "mean_absolute_difference_as_percent_of_the_mean_size": 0.8, "mean_absolute_difference_in_changes_between_members_as_percent_of_their_mean_size": 23.1}, "r²SCAN-D4 against ωB97M-V": {"on_each_member's_sign": {"agree": 5, "disagree": 0}, "on_each_pair's_order": {"agree": 5, "disagree": 0, "too_close_to_tell": 5}, "mean_difference": -0.052, "mean_absolute_difference_as_percent_of_the_mean_size": 1.8, "mean_absolute_difference_in_changes_between_members_as_percent_of_their_mean_size": 28.2}, "B2GP-PLYP-D3(BJ) against ωB97M-V": {"on_each_member's_sign": {"agree": 5, "disagree": 0}, "on_each_pair's_order": {"agree": 7, "disagree": 0, "too_close_to_tell": 3}, "mean_difference": -0.022, "mean_absolute_difference_as_percent_of_the_mean_size": 0.8, "mean_absolute_difference_in_changes_between_members_as_percent_of_their_mean_size": 17.9}, "CCSD(T) against ωB97M-V": {"on_each_member's_sign": {"agree": 5, "disagree": 0}, "on_each_pair's_order": {"agree": 6, "disagree": 0, "too_close_to_tell": 4}, "mean_difference": 0.06, "mean_absolute_difference_as_percent_of_the_mean_size": 2.1, "mean_absolute_difference_in_changes_between_members_as_percent_of_their_mean_size": 25.6}}}, {"quantity": "the threshold at 0 K of dissociative ionisation, in eV", "methods_and_checks": ["A threshold is the least energy that an electron has to bring for the parts at rest, with no barrier or resonance calculated, and a negative one means that the step gives out energy. Single points in PySCF, in a triple-zeta basis with diffuse functions (quadruple zeta for CCSD(T)), on ωB97X-D3(BJ) structures, with a shared spin–orbit shift and, unless the value is vertical, zero-point energy. A member may never have been made. Each ion has the lowest form that any start reached. Other isomers weren't searched for, and may lie lower. The check that follows covers only the members that are marked as within it. On 16 measured thresholds of dissociative ionisation (of halomethanes, three hydrides and three carbonyls), ωB97M-V is off by a mean of 0.25 eV (2.1%), which passes the limit of 3% that was set beforehand, as do its trends."], "members": [{"member": "e⁻ + ZnH(NH2) → ZnH⁺ + NH2 + 2 e⁻ (X = H)", "ωB97M-V": 11.45, "PBE0-D3(BJ)": 11.4, "r²SCAN-D4": 11.55, "B2GP-PLYP-D3(BJ)": 11.47, "CCSD(T)": 11.55}, {"member": "e⁻ + ZnEt(NH2) → ZnEt⁺ + NH2 + 2 e⁻ (X = Et)", "ωB97M-V": 10.57, "PBE0-D3(BJ)": 10.41, "r²SCAN-D4": 10.48, "B2GP-PLYP-D3(BJ)": 10.47, "CCSD(T)": 10.65}, {"member": "e⁻ + ZnF(NH2) → ZnF⁺ + NH2 + 2 e⁻ (X = F)", "ωB97M-V": 12.91, "PBE0-D3(BJ)": 12.89, "r²SCAN-D4": 13.01, "B2GP-PLYP-D3(BJ)": 12.91, "CCSD(T)": 12.96}, {"member": "e⁻ + ZnCl(NH2) → ZnCl⁺ + NH2 + 2 e⁻ (X = Cl)", "ωB97M-V": 12.39, "PBE0-D3(BJ)": 12.33, "r²SCAN-D4": 12.46, "B2GP-PLYP-D3(BJ)": 12.38, "CCSD(T)": 12.5}, {"member": "e⁻ + Zn(NH2)2 → Zn(NH2)⁺ + NH2 + 2 e⁻ (X = NH2, amido)", "ωB97M-V": 11.62, "PBE0-D3(BJ)": 11.51, "r²SCAN-D4": 11.59, "B2GP-PLYP-D3(BJ)": 11.55, "CCSD(T)": 11.7}], "agreement": {"margin": 0.05, "all methods": {"on_each_member's_sign": {"agree": 5, "disagree": 0}, "on_each_pair's_order": {"agree": 9, "disagree": 0, "too_close_to_tell": 1}}, "PBE0-D3(BJ) against ωB97M-V": {"on_each_member's_sign": {"agree": 5, "disagree": 0}, "on_each_pair's_order": {"agree": 10, "disagree": 0}, "mean_difference": -0.08, "mean_absolute_difference_as_percent_of_the_mean_size": 0.7, "mean_absolute_difference_in_changes_between_members_as_percent_of_their_mean_size": 6.0}, "r²SCAN-D4 against ωB97M-V": {"on_each_member's_sign": {"agree": 5, "disagree": 0}, "on_each_pair's_order": {"agree": 9, "disagree": 0, "too_close_to_tell": 1}, "mean_difference": 0.03, "mean_absolute_difference_as_percent_of_the_mean_size": 0.7, "mean_absolute_difference_in_changes_between_members_as_percent_of_their_mean_size": 9.1}, "B2GP-PLYP-D3(BJ) against ωB97M-V": {"on_each_member's_sign": {"agree": 5, "disagree": 0}, "on_each_pair's_order": {"agree": 10, "disagree": 0}, "mean_difference": -0.032, "mean_absolute_difference_as_percent_of_the_mean_size": 0.3, "mean_absolute_difference_in_changes_between_members_as_percent_of_their_mean_size": 5.5}, "CCSD(T) against ωB97M-V": {"on_each_member's_sign": {"agree": 5, "disagree": 0}, "on_each_pair's_order": {"agree": 10, "disagree": 0}, "mean_difference": 0.084, "mean_absolute_difference_as_percent_of_the_mean_size": 0.7, "mean_absolute_difference_in_changes_between_members_as_percent_of_their_mean_size": 2.5}}}, {"quantity": "the threshold at 0 K of dissociative attachment, with the electron on what remains, in eV", "methods_and_checks": ["A threshold is the least energy that an electron has to bring for the parts at rest, with no barrier or resonance calculated, and a negative one means that the step gives out energy. Single points in PySCF, in a triple-zeta basis with diffuse functions (quadruple zeta for CCSD(T)), on ωB97X-D3(BJ) structures, with a shared spin–orbit shift and, unless the value is vertical, zero-point energy. A member may never have been made. Each ion has the lowest form that any start reached. Other isomers weren't searched for, and may lie lower. Thresholds of attachment aren't checked against measurements."], "members": [{"member": "e⁻ + ZnH(NH2) → ZnH⁻ + NH2 (X = H)", "ωB97M-V": 2.8, "PBE0-D3(BJ)": 2.71, "r²SCAN-D4": 2.7, "B2GP-PLYP-D3(BJ)": 2.88, "CCSD(T)": 2.89}, {"member": "e⁻ + ZnEt(NH2) → ZnEt⁻ + NH2 (X = Et)", "ωB97M-V": 2.81, "PBE0-D3(BJ)": 2.72, "r²SCAN-D4": 2.7, "B2GP-PLYP-D3(BJ)": 2.81, "CCSD(T)": 2.87}, {"member": "e⁻ + ZnF(NH2) → ZnF⁻ + NH2 (X = F)", "ωB97M-V": 1.56, "PBE0-D3(BJ)": 1.51, "r²SCAN-D4": 1.47, "B2GP-PLYP-D3(BJ)": 1.57, "CCSD(T)": 1.68}, {"member": "e⁻ + ZnCl(NH2) → ZnCl⁻ + NH2 (X = Cl)", "ωB97M-V": 1.35, "PBE0-D3(BJ)": 1.3, "r²SCAN-D4": 1.28, "B2GP-PLYP-D3(BJ)": 1.36, "CCSD(T)": 1.48}, {"member": "e⁻ + Zn(NH2)2 → Zn(NH2)⁻ + NH2 (X = NH2, amido)", "ωB97M-V": 2.44, "PBE0-D3(BJ)": 2.36, "r²SCAN-D4": 2.32, "B2GP-PLYP-D3(BJ)": 2.43, "CCSD(T)": 2.53}], "agreement": {"margin": 0.05, "all methods": {"on_each_member's_sign": {"agree": 5, "disagree": 0}, "on_each_pair's_order": {"agree": 9, "disagree": 0, "too_close_to_tell": 1}}, "PBE0-D3(BJ) against ωB97M-V": {"on_each_member's_sign": {"agree": 5, "disagree": 0}, "on_each_pair's_order": {"agree": 9, "disagree": 0, "too_close_to_tell": 1}, "mean_difference": -0.072, "mean_absolute_difference_as_percent_of_the_mean_size": 3.3, "mean_absolute_difference_in_changes_between_members_as_percent_of_their_mean_size": 2.9}, "r²SCAN-D4 against ωB97M-V": {"on_each_member's_sign": {"agree": 5, "disagree": 0}, "on_each_pair's_order": {"agree": 9, "disagree": 0, "too_close_to_tell": 1}, "mean_difference": -0.098, "mean_absolute_difference_as_percent_of_the_mean_size": 4.5, "mean_absolute_difference_in_changes_between_members_as_percent_of_their_mean_size": 2.9}, "B2GP-PLYP-D3(BJ) against ωB97M-V": {"on_each_member's_sign": {"agree": 5, "disagree": 0}, "on_each_pair's_order": {"agree": 9, "disagree": 0, "too_close_to_tell": 1}, "mean_difference": 0.018, "mean_absolute_difference_as_percent_of_the_mean_size": 1.0, "mean_absolute_difference_in_changes_between_members_as_percent_of_their_mean_size": 4.6}, "CCSD(T) against ωB97M-V": {"on_each_member's_sign": {"agree": 5, "disagree": 0}, "on_each_pair's_order": {"agree": 9, "disagree": 0, "too_close_to_tell": 1}, "mean_difference": 0.098, "mean_absolute_difference_as_percent_of_the_mean_size": 4.5, "mean_absolute_difference_in_changes_between_members_as_percent_of_their_mean_size": 4.1}}}]}